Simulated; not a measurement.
{"formula": "C3H4N2S", "space_group": "Pbca", "property": "spin–orbit splittings at the band edges", "method": {"name": "r²SCAN with spin–orbit coupling", "program": "dft", "known_error": "In our tests on 11 semiconductors with no atom heavier than tellurium, r²SCAN's split-off energies were typically 5% under the measured ones (in Carrier and Wei, arXiv:cond-mat/0403409), while its gaps are usually too narrow, and its spin splittings have had only one test against measurement (Sakano et al., arXiv:1205.3005)."}, "notes": ["The bands, and so the gap, were made self-consistent with spin–orbit coupling, with no atom moved.", "The crystal has an inversion, which with time reversal keeps every level twofold, so no band's spins are split.", "The remaining notes are on the crystal's structure and ground state.", "In a crystal of molecules, the gap in r²SCAN+rVV10 was typically 35 to 45% narrower than by G₀W₀ in our tests."], "structure": {"cell": {"a": 5.701, "b": 15.077, "c": 9.525}, "sites": [["C", "8c", 0.0085, 0.1984, 0.0545], ["C", "8c", 0.1735, 0.1557, 0.1311], ["C", "8c", 0.2009, 0.0727, 0.9396], ["H", "8c", 0.096, 0.7553, 0.4176], ["H", "8c", 0.0875, 0.0309, 0.3848], ["H", "8c", 0.2226, 0.1731, 0.2374], ["H", "8c", 0.2107, 0.0006, 0.7556], ["N", "8c", 0.2164, 0.5852, 0.0677], ["N", "8c", 0.2236, 0.5087, 0.8533], ["S", "8c", 0.0183, 0.6485, 0.6083]], "relaxed_in": "r²SCAN+rVV10", "starting_structure": "a measured one from the Crystallography Open Database"}, "values": {"r²SCAN_gap_without_the_coupling_eV": 3.47, "r²SCAN_gap_with_the_coupling_eV": 3.47, "valence_top_at": "Γ", "conduction_bottom_at": "Γ", "valence_spin_splitting_meV": 0, "valence_spin_splitting_coefficient_α_eV_Å": 0, "conduction_spin_splitting_meV": 0, "conduction_spin_splitting_coefficient_α_eV_Å": 0}, "ground_state": {"method": "r²SCAN+rVV10", "program": "dft", "energy_above_hull_meV_per_atom": 178, "magnetic_order": "none"}, "notes_on_the_results": {"notes": ["Without the coupling, neither edge is a threefold level that lies clear of the other bands, so no split-off energy is given."]}, "run_times": {"this_property": ["r²SCAN single point, 2 runs (80 atoms): 8 s (12 k-points) and 8 s (48 k-points) on 16 vCPUs.", "r²SCAN single point with band energies, 2 runs (80 atoms, 12 k-points): 26 s (bands at 39 k-points) and 26 s (bands at 4 k-points) on 16 vCPUs (Intel Xeon).", "r²SCAN+SOC single point with band energies (80 atoms, 12 k-points, with a search for the band edges over many further k-points): 59 s on 16 vCPUs (Intel Xeon).", "Together these used 34 vCPU-minutes."]}}